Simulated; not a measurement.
{"formula": "K2PuF6", "space_group": "Immm", "property": "magnetic ground state among collinear orders", "method": {"name": "r²SCAN", "program": "dft", "known_error": "On compounds of Ce, Yb and the actinides in our tests, it told rightly whether a magnet has a net moment or is an antiferromagnet in 29 of 41, and gave moments to 30 of 43 that have no magnetic order."}, "notes": ["The moments are spins alone, and a site's is that within a sphere whose radius is about 0.4 of its atom's shortest bond.", "The values with spin–orbit coupling rest on a further run, with no atom moved and the spins started along c. All the others leave it out. A small change in an actinide's spin doesn't show that the coupling matters little.", "A partly filled 5f shell has several states in r²SCAN, and a calculation can end in one that is up to 0.1 eV per atom above the lowest, with another gap and another ranking of the magnetic orders.", "The moments on plutonium are the spins alone, without the orbital moment, which opposes the spin and is usually as large or larger. The real moments on plutonium, and their order, may be quite different, or they may vanish.", "r²SCAN puts the filled 5f levels of plutonium too high and the empty ones too low, so the real gap may be much wider than r²SCAN's, as it was by 1.5 to 2 eV in our tests of three dioxides.", "With spin–orbit coupling a gap in r²SCAN is usually too narrow, so it needn't be nearer the real one than the gap without."], "caution": "Some of these results are doubtful; see the notes after them.", "structure": {"cell": {"a": 4.043, "b": 6.151, "c": 12.175}, "sites": [["K", "4i", 0, 0, 0.3326], ["Pu", "2a", 0, 0, 0], ["F", "4h", 0, 0.3014, 0.5], ["F", "8l", 0, 0.2255, 0.14]], "relaxed_in": "r²SCAN", "starting_structure": "a calculated one, made by putting other elements into a structure from the Materials Project or the Crystallography Open Database and relaxing it with the learned potential PET-OMat"}, "values": {"magnetic_order": "ferromagnetic", "kind_of_order_is_decided_in_this_method": false, "net_moment_μB_per_formula_unit": 4.0, "magnetisation_T": 0.31, "site_moments_μB": {"Pu": 3.54}, "with_spin_orbit": {"sizes_of_spin_moments_μB": {"Pu": 3.39}, "net_spin_moment_μB_per_formula_unit": 3.86}, "without_it_on_the_same_k_points": {"sizes_of_spin_moments_μB": {"Pu": 3.54}, "net_spin_moment_μB_per_formula_unit": 4.0}, "list_of_orders": [{"order": "spins opposed in none of the Pu–Pu pairs at 4.04 Å, none at 6.15 Å and half at 7.11 Å", "energy_meV_per_magnetic_atom": 0.0}, {"order": "spins opposed in none of the Pu–Pu pairs at 4.04 Å, none at 6.15 Å and all at 7.11 Å", "energy_meV_per_magnetic_atom": 0.0}, {"order": "spins opposed in none of the Pu–Pu pairs at 4.04 Å, all at 6.15 Å and half at 7.11 Å", "energy_meV_per_magnetic_atom": 0.0}, {"order": "parallel spins", "energy_meV_per_magnetic_atom": 0}, {"order": "spins opposed in all of the Pu–Pu pairs at 4.04 Å, none at 6.15 Å and half at 7.11 Å", "energy_meV_per_magnetic_atom": 0.9}]}, "ground_state": {"method": "r²SCAN", "program": "dft", "energy_above_hull_meV_per_atom": 0}, "notes_on_the_results": {"notes": ["By their coarse meshes of k-points, the list's energies can be several meV off.", "The lowest orders that were compared lie within 1 meV per magnetic atom of each other, so in this method the crystal would order only below about 10 K, if at all, unless other pairs of spins couple more strongly.", "The magnetic order is undecided, since the lowest states are too close to rank with confidence. One of them has opposed spins and no net moment, and the values are for another.", "This is the lowest state found from eight collinear starts. The list's distances and energies, per Pu, are from rougher runs with fewer k-points, on the structure relaxed from parallel spins. With the full k-points, and relaxed only where that promised a gain, the best other state lies within 0.1 meV per Pu of it. In the rougher runs, an opposed order at +0.9 meV per Pu has a gap in r²SCAN that is 0.15 eV wider than parallel spins'. The list leaves out further states, from 0.0 up.", "A run with spin–orbit coupling can settle in several states, so it was started both afresh and from the saved density of a run without the coupling. The start from the density gives the values with the coupling, since it ended 52 meV per Pu atom below the fresh start, which had a gap of 1.38 eV. These starts can't rule out a still lower state. Each run that read the density was on the DFT code, and its time includes a repeat of the run that saved it."]}}